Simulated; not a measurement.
{"formula": "RhP2", "space_group": "P2_1/c", "property": "point defect", "of": {"defect": "S on P's site", "site": ["P", "4e", 0.3398, 0.6198, 0.1335]}, "method": {"name": "HSE06 supercell at one k-point, with the atoms held where r²SCAN left them after a search in PBEsol, and corrected for its size", "program": "VASP 6.6.1, with our DFT code for the band gap and the permittivities, and pydefect 0.10.1 for the correction", "known_error": "Twenty donors' levels were 0.13 eV from measured ones on average, but the eight deeper than 0.1 eV were 0.3 off and the worst 1.2."}, "notes": ["Charges from +1 to −1 were calculated, in a supercell of 72 atoms whose images lie 10.9 Å apart. There, at one mean-value k-point, away from Γ, VASP relaxed nine defect structures with PBEsol, and then, with r²SCAN, the best at each charge that the defect held. A relaxation stops, often at its first step in the second functional, once it is predicted to gain under 4 meV more in the first or 8 meV in the second, and that gain is counted. One that runs out of steps may have up to 50 meV left. The size correction (after Kumagai and Oba) uses a static permittivity of 24 to 27 by axis. Of two sites it is on the one that is lowest at a charge of +1, by 0.14 eV in PBEsol. Its other charges were started only there, and on another site its levels may differ.", "Only the nearest neighbours are listed, so longer bonds may be left out.", "A shallow level's depth isn't the hybrid's own, since the model takes its mass and permittivity from the study in r²SCAN."], "caution": "Some of these results are doubtful; see the notes after them.", "structure": {"cell": {"a": 5.766, "b": 5.81, "c": 5.858, "beta": 112.47}, "sites": [["Rh", "4e", 0.2278, 0.0016, 0.2105], ["P", "4e", 0.1656, 0.1226, 0.813], ["P", "4e", 0.3398, 0.6198, 0.1335]], "relaxed_in": "r²SCAN", "starting_structure": "a calculated one from the Materials Project"}, "values": {"host_band_gap_eV": 0.82, "stable_charges": [1, 0], "further_charges_may_be_stable": true, "transition_levels": [{"charges": "+1/0", "above_valence_band_eV": 0.78, "below_conduction_band_eV": 0.04, "kind": "shallow donor"}]}, "ground_state": {"method": "r²SCAN", "program": "our DFT code", "energy_above_hull_meV_per_atom": 0, "magnetic_order": "none"}, "notes_on_the_results": {"notes": ["VASP then ran HSE06 on two of the defect's structures and on the perfect cell, with the atoms held. Those are the states that were stable in r²SCAN or might become so, and the hybrid hasn't tested any other charge. The valence-band top is the perfect cell's highest level, moved by r²SCAN's step from its k-point to the true top, and the gap of 0.8 eV is HSE06's by our DFT code.", "As the Fermi level rises through the gap, the defect's charge goes from +1 to 0. (+1/0) is shallow: no deeper state of its electron was found, and a hydrogen-like model with a calculated band mass of 1.8 free-electron masses binds it by roughly 0.038 eV. No negative state was found to be stable in the gap.", "Counting from the valence-band top, the study from r²SCAN's energies, in the same gap, has (+1/0) shallow, about 0.038 eV from the conduction-band bottom by a hydrogen-like model.", "At a charge of +1, it has 1 P at 2.22 Å and 3 Rh at 2.42 Å, where P had 1 P at 2.22 Å and 3 Rh at 2.41 Å.", "In HSE06 some of the charge is in a band at a charge of 0, so that state is left out.", "This method can miss carriers that trap themselves on low-spin Co in its oxides, so it may miss one on Rh here, and a shallow level may in truth be deep. At a charge of −1 the extra electrons spread widely from each of the search's usual starting structures that settled in PBEsol, whose conduction band lies too low. So four distorted starting structures were relaxed again at a k-point where that band lies 0.10 eV higher. None gave a settled structure with those electrons localised in the gap. A DX centre isn't ruled out.", "These further numbers aren't settled. A state at a charge of 0 isn't counted, since some of the charge is in a band. If it is counted, then by HSE06's own states, at +1 and 0, (+1/0) lies 0.05 eV below the conduction-band bottom. The energy of so spread an electron depends on the cell. At its one k-point, the perfect crystal's lowest empty level lies 0.20 eV above the conduction-band bottom, and the electron gains up to 0.12 eV by exchange with itself.", "The remaining notes are on the crystal's structure and ground state.", "In r²SCAN, a gap as narrow as this crystal's is often half the real one, or less."]}, "run_times": {"this_property": ["Our DFT code, r²SCAN single point (12 atoms, 48 k-points): 8 s on 4 vCPUs (AMD EPYC).", "Our DFT code, HSE06 single point with band energies (12 atoms, 90 k-points, bands at 7 k-points): 2.0 min on 16 vCPUs (AMD EPYC).", "Our DFT code, r²SCAN single point with band energies (12 atoms, 5×5×5 k-mesh, bands at 4 k-points): 10 s on 4 vCPUs (AMD EPYC).", "Our DFT code, r²SCAN DFPT Γ-point phonons, permittivity and Born charges with their ground state (12 atoms, 128 k-points, 520-point k-mesh for the density and further k-points of its own for the field's response): 2.2 min on 16 vCPUs (AMD EPYC).", "pydefect, finite-size charge corrections, 9 runs: 2 to 3 s each on 4 vCPUs (AMD EPYC), summing to 25 s.", "Its runs, timed or not, include those on the perfect crystal, and the semilocal search for the defect's structures."]}}